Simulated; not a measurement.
{"formula": "Sr3CaRhO6", "space_group": "R-3c", "property": "electronic permittivity and Born charges", "method": {"name": "HSE06 perturbation theory, with the ions held, on the structure from r²SCAN, in its magnetic order and averaged over that order's domains", "program": "dft", "known_error": "In our tests of HSE06 on 15 magnetic insulators, beside four in which it gave no value or didn't finish, the electronic permittivity was typically 6% from the measured one, and no crystal's mean error was much over 10%, except in two compounds of Eu, whose values were 20 and 51% too high, but no tested crystal had a moment on a 4d or 5d metal."}, "notes": ["The indices and the reflectance, at normal incidence, hold well below the gap and above the vibrations, and the polarisability is by Clausius and Mossotti's relation. A single permittivity is a mean over directions, and the single index and the reflectance follow from the mean electronic permittivity. The principal indices are listed lowest first, and the birefringence is their spread.", "Tensors have x along a and y in the plane of a and b, and a Born tensor is that of the atom at its site's listed position, with a row for each direction of the field.", "The structure's stability wasn't tested in HSE06.", "The remaining notes are on the crystal's structure and ground state.", "r²SCAN can choose the wrong magnetic order, or give one to a crystal that really has none."], "caution": "Some of these results are doubtful; see the notes after them.", "values": {"electronic_permittivity": 4.32, "refractive_index": 2.08, "principal_refractive_indices": [2.065, 2.065, 2.106], "birefringence": 0.041, "reflectance_below_the_gap": 0.123, "electronic_polarisability_Å3_per_formula_unit": 19.5, "electronic_permittivity_tensor": [[4.26, 0, 0], [0, 4.26, 0], [0, 0, 4.43]], "born_charges_e": [{"site": "Sr", "mean": 2.62, "tensor": [[2.59, 0, 0], [0, 2.95, 0.51], [0, 0.42, 2.32]]}, {"site": "Ca", "mean": 2.23, "tensor": [[1.46, 0, 0], [0, 1.46, 0], [0, 0, 3.76]]}, {"site": "Rh", "mean": 3.41, "tensor": [[3.37, 0.02, 0], [-0.02, 3.37, 0], [0, 0, 3.49]]}, {"site": "O", "mean": -2.25, "tensor": [[-1.85, 0.48, -0.34], [0.35, -2.53, 0.75], [-0.34, 0.72, -2.37]]}]}, "structure": {"cell": {"a": 9.716, "c": 11.435}, "sites": [["Sr", "18e", 0.3653, 0, 0.25], ["Ca", "6a", 0, 0, 0.25], ["Rh", "6b", 0, 0, 0], ["O", "36f", 0.0238, 0.1794, 0.395]], "relaxed_in": "r²SCAN", "starting_structure": "a calculated one from the Materials Cloud three-dimensional crystals database, as copied in the data set Massive Atomic Diversity"}, "ground_state": {"method": "r²SCAN", "program": "dft", "energy_above_hull_meV_per_atom": 0, "magnetic_order": "ferromagnetic"}, "notes_on_the_results": {"notes": ["Where the gap without exact exchange is narrow or closed, as it is here, HSE06's electronic permittivity can be far off.", "The remaining notes are on the crystal's structure and ground state.", "A distortion to a lower symmetry strains the crystal by up to 0.8% and shifts atoms by up to 0.04 Å, which is averaged out in the structure that is given.", "Without a U, the gap in r²SCAN of a compound with moments on an open d shell can be several times too narrow.", "The ground state leaves out spin–orbit coupling, which is strong on Rh, and can change or remove the moments, and with them the order and any gap."]}, "run_times": {"this_property": ["HSE06 single point (22 atoms, 32 k-points, spin-polarised): 81 s on 16 vCPUs (AMD EPYC).", "HSE06 DFPT permittivity and Born charges with their ground state (22 atoms, 32 k-points, spin-polarised): 24 min on 32 vCPUs (AMD EPYC).", "Together these used 13 vCPU-hours."]}}